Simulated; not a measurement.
{"formula": "Fe2Al9Si4O24", "space_group": "C2/m", "property": "relaxed structure and formation energy", "method": {"name": "r²SCAN+U (U = 2.5 eV on Fe)", "program": "dft", "known_error": "On oxides and halides with a U in our tests, it missed measured formation enthalpies by 0.03 eV per atom and volumes by 1% on average. Its competing phases and elements may have used any of our builds. Put on one zero, their energies agreed within 0.13 meV per atom in nine of ten, but about one magnetic run in fifty ended in another state."}, "notes": ["A learned potential took the relaxation's first steps, and DFT finished it. No distortion of lower symmetry was looked for, except any that an order of spins or orbitals brings, so the crystal may be unstable against one.", "The hull is built from a list of measured and predicted phases of these elements, in the same method. Most of those were relaxed by a learned potential and then loosely by DFT, which in a few left the potential's cell as it was.", "The energies of the metals with a U, and of O₂, F₂ and Cl₂, each have a shift that is fitted to measured formation enthalpies.", "A label such as Al1 counts that element's sites, in the structure's order.", "Its gap is called direct or indirect in the zone of the magnetic cell, which is twice as large as the crystal's primitive cell and folds its bands.", "In our tests on oxides, the gap in r²SCAN with a U missed measured ones by 0.5 eV on average, and was about as often too wide as too narrow.", "r²SCAN+U can choose the wrong magnetic order, or give one to a crystal that really has none."], "caution": "Some of these results are doubtful; see the notes after them.", "structure": {"cell": {"a": 7.791, "b": 16.629, "c": 5.648, "beta": 90.62}, "sites": [["Fe", "4i", 0.3839, 0, 0.2557], ["Al", "2a", 0, 0, 0], ["Al", "4g", 0, 0.3238, 0], ["Al", "4h", 0, 0.3233, 0.5], ["Al", "8j", 0.2394, 0.087, 0.7369], ["Si", "8j", 0.133, 0.1646, 0.2429], ["O", "4i", 0.2333, 0, 0.9664], ["O", "4i", 0.2629, 0, 0.537], ["O", "8j", 0.0004, 0.088, 0.768], ["O", "8j", 0.0214, 0.2485, 0.25], ["O", "8j", 0.0213, 0.3986, 0.2482], ["O", "8j", 0.2439, 0.3384, 0.9887], ["O", "8j", 0.2465, 0.339, 0.5183]], "relaxed_in": "r²SCAN+U (U = 2.5 eV on Fe)", "before_relaxation": {"source": "a calculated one from the Alexandria database", "space_group": "C2/m", "cell": {"a": 7.919, "b": 16.737, "c": 5.7, "beta": 90.65}, "sites": [["Fe", "4i", 0.3805, 0, 0.2563], ["Al", "2a", 0, 0, 0], ["Al", "4g", 0, 0.3249, 0], ["Al", "4h", 0, 0.3243, 0.5], ["Al", "8j", 0.2373, 0.087, 0.7357], ["Si", "8j", 0.1339, 0.165, 0.242], ["O", "4i", 0.2303, 0, 0.9676], ["O", "4i", 0.2559, 0, 0.5366], ["O", "8j", 0.0003, 0.089, 0.7687], ["O", "8j", 0.0232, 0.2494, 0.25], ["O", "8j", 0.0234, 0.4002, 0.2484], ["O", "8j", 0.2426, 0.3387, 0.9883], ["O", "8j", 0.2454, 0.3392, 0.5198]]}}, "values": {"formation_energy_eV_per_atom": -3.099, "energy_above_hull_meV_per_atom": 13, "band_gap_eV": 0.24, "gap_is_direct": true, "least_direct_gap_eV": 0.24, "density_g_per_cm3": 3.86, "volume_Å3_per_atom": 9.38, "magnetic_order": "antiferromagnetic", "kind_of_order_is_decided_in_this_method": true, "net_moment_μB_per_formula_unit": 0.0, "dimensions_of_bonding": 3, "is_polar": false, "nearest_neighbours_Å": {"Si–O": 1.63, "Al–O": 1.83, "Fe–O": 1.86}, "neighbours": {"Fe": "4 O (1 at 1.86 and 3 at 2.00 Å) [FeO₄ tetrahedron, angles 107 to 115°]", "Al1, Al2, Al3 and Al4": "6 O at 1.83 to 1.99 Å [AlO₆ octahedron, angles 80 to 101°]", "Si": "4 O (1 at 1.63 and 3 at 1.64 Å) [SiO₄ tetrahedron]", "O1 and O5": "3 Al at 1.83 to 1.94 Å and 1 Fe at 2.00 Å", "O2": "2 Al at 1.85 Å and 1 Fe at 1.86 Å", "O3, O4, O6 and O7": "1 Si at 1.63 to 1.64 Å and 2 Al at 1.87 to 1.99 Å"}, "shortest_distances_of_other_pairs_Å": {"Al–Al": 2.8, "Al–Si": 3.15, "Fe–Al": 3.27, "Fe–Fe": 3.28, "Fe–Si": 3.36, "Si–Si": 3.42}, "lowest_mixture_of_other_formulas": [{"formula": "Al2SiO5", "space_group": "P-1", "share_of_atoms": 0.821, "formation_energy_eV_per_atom": -3.299, "structure_is_from": "the Materials Project"}, {"formula": "Fe3O4", "space_group": "Imma", "share_of_atoms": 0.09, "formation_energy_eV_per_atom": -1.65, "structure_is_from": "the Materials Project"}, {"formula": "FeAl2O4", "space_group": "I4_1/amd", "share_of_atoms": 0.09, "formation_energy_eV_per_atom": -2.86, "structure_is_from": "the Materials Project"}], "energy_above_that_mixture_meV_per_atom": 13}, "notes_on_the_results": {"notes": ["Through its 4 O, Fe shares corners with 11 Al. Through their 6 O, Al1 to Al3 each share edges with 4 Al, and corners with 2 Fe and 4 Si. Through its 6 O, Al4 shares edges with 4 Al, and corners with 3 Fe and 3 Si. Through its 4 O, Si shares corners with 8 Al.", "The formation energy is relative to Fe's fitted energy, fcc Al, diamond Si and O₂'s fitted energy.", "No other structure of this formula was found to lie lower.", "Occupations of the d shells' natural orbitals, out of 1 for each spin, with U = 2.5 eV on Fe: Fe, majority 1.00 × 2, 0.99 × 3 and minority 0.57, 0.16, 0.13, 0.10, 0.05.", "The electrons with a U may settle in several states, and this is the lowest that a search found in this cell."]}, "run_times": {"relaxation_and_ground_state": ["The learned potential PET-OMat, first guess at the structure, which DFT may not use (39 atoms): 13 s on 4 vCPUs (AMD EPYC).", "r²SCAN+U single point, 25 runs: from 9 s (39 atoms, 24 k-points, spin-polarised) to 3.0 min (39 atoms, 320 k-points, spin-polarised) on 16 vCPUs (AMD EPYC), summing to 14 min.", "r²SCAN+U search for the lowest filling of the orbitals (39 atoms, 9 k-points, spin-polarised, light settings): 97 s on 4 vCPUs (AMD EPYC).", "r²SCAN+U search for the lowest filling of the orbitals (78 atoms, 6 k-points, spin-polarised, light settings): 27 s on 16 vCPUs (AMD EPYC).", "r²SCAN+U relaxation, 2 runs (39 atoms, spin-polarised): 15 s (48 k-points, 5 steps) and 1.9 min (120 k-points, 7 steps) on 16 vCPUs (AMD EPYC).", "r²SCAN+U single point with band energies, 2 runs (78 atoms, 160 k-points, spin-polarised): 2.4 min (bands at 24 k-points) and 3.5 min (bands at 65 k-points) on 16 vCPUs (AMD EPYC).", "Together these used 6.1 vCPU-hours."]}}